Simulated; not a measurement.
{"formula": "ScGa(BO3)2", "space_group": "R-3", "property": "surface energy and band edges", "of": {"face": "(1 0 -1 4)", "termination": "O, with O at 0.12 Å and ScGaB2O2 at 0.86 Å beneath it as cut"}, "method": {"name": "r²SCAN on a slab, with HSE06 for the band edges that are marked so", "program": "dft", "known_error": "In our tests on ten faces, ionisation energies were on average 0.4 eV off in HSE06 and 0.8 in r²SCAN, and up to 1.1 and 1.7 too low (MgO), and seven faces' affinities 0.3 and 0.4 eV off on average, and up to 0.9 and 1.2; the surface energy is untested."}, "notes": ["The band edges are the crystal's own, and leave out the face's states in the gap.", "The cut breaks 5.9 Ga–O (1.99 Å) and 5.9 Sc–O (2.13 Å) bonds per nm², for the two new faces together.", "The slab is bare and stoichiometric. A learned potential (PET-OMat) chose its cut and starting positions, from which r²SCAN relaxed it, with its middle held. A reconstruction may have been missed.", "The remaining notes are on the crystal's structure and ground state.", "The gap in r²SCAN is typically 20 to 30% too narrow, by our tests."], "structure": {"cell": {"a": 4.659, "c": 14.808}, "sites": [["Sc", "3a", 0, 0, 0], ["Ga", "3b", 0, 0, 0.5], ["B", "6c", 0, 0, 0.2442], ["O", "18f", 0.0129, 0.3018, 0.2461]], "relaxed_in": "r²SCAN", "starting_structure": "a calculated one, made by putting other elements into a structure from the Materials Project or the Crystallography Open Database and relaxing it with the learned potential PET-OMat", "slab": {"atoms": 60, "thickness_A": 16.4, "surface_cell": {"a": 4.66, "b": 7.3, "gamma": 90.0}}}, "values": {"surface_energy_J_per_m2": 0.92, "ionisation_energy_eV": 7.9, "electron_affinity_eV": 2.86, "ionisation_energy_hse06_eV": 8.75, "electron_affinity_hse06_eV": 2.24, "gap_at_face_eV": 4.46, "filled_surface_states_above_valence_top_eV": 0.58, "tensile_surface_stress_averaged_over_directions_N_per_m": 1.8, "outer_atoms_move_out_from_slab_middle_A": {"O": -0.08}}, "ground_state": {"method": "r²SCAN", "program": "dft", "energy_above_hull_meV_per_atom": 0, "magnetic_order": "none"}, "run_times": {"this_property": ["The learned potential PET-OMat, first guess at the structure, which DFT may not use (10 atoms): 12 s on 4 vCPUs (AMD EPYC).", "The learned potential PET-OMat, screening and relaxations of candidate slabs, 3 runs (at most 128 atoms): from 87 s (1 face) to 14 min (13 faces) on 16 vCPUs (AMD EPYC), summing to 18 min.", "r²SCAN relaxation in a fixed cell (40 atoms, 12 k-points, cell with vacuum, 6 steps): 11 s on 16 vCPUs (AMD EPYC).", "r²SCAN single point (40 atoms, 15 k-points, cell with vacuum): 9 s on 16 vCPUs (Intel Xeon 6975P-C).", "r²SCAN single point (10 atoms, 135 k-points): 7 s on 4 vCPUs (Intel Xeon 6975P-C).", "r²SCAN relaxation in a fixed cell, 5 runs (cell with vacuum): from 22 s (60 atoms, 6 k-points, 6 steps) to 43 s (50 atoms, 12 k-points, 6 steps) on 16 vCPUs (Intel Xeon), summing to 2.7 min.", "r²SCAN single point, 7 runs: from 11 s (20 atoms, 84 k-points) to 34 s (50 atoms, 20 k-points, cell with vacuum) on 16 vCPUs (Intel Xeon), summing to 2.9 min.", "r²SCAN single point, 3 runs: from 10 s (10 atoms, 140 k-points) to 30 s (40 atoms, 6 k-points, cell with vacuum) on 4 vCPUs (Intel Xeon), summing to 60 s.", "r²SCAN single point with band energies, 3 runs (cell with vacuum): from 62 s (50 atoms, 20 k-points, bands at 38 k-points) to 2.6 min (100 atoms, 12 k-points, bands at 29 k-points) on 16 vCPUs (Intel Xeon), summing to 4.8 min.", "r²SCAN single point with band energies, 2 runs (10 atoms, bands at 1 k-point): 5 s (4×4×4 k-mesh) and 5 s (81 k-points) on 4 vCPUs (Intel Xeon).", "HSE06 single point with band energies (10 atoms, 4×4×4 k-mesh, bands at 1 k-point): 11 s on 16 vCPUs (AMD EPYC).", "HSE06 single point, 3 runs (cell with vacuum): from 50 s (30 atoms, 9 k-points) to 3.5 min (60 atoms, 6 k-points) on 16 vCPUs (Intel Xeon), summing to 6.0 min.", "Together these used 9.4 vCPU-hours.", "These runs were for 3 cuts of its faces together."]}}